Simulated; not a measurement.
{"formula": "La3ScO6", "space_group": "R-3", "property": "Seebeck coefficient against doping and temperature", "of": {"carriers": "electrons"}, "method": {"name": "Boltzmann equation at a constant relaxation time, on HSE06's bands with spin–orbit coupling, as our own script fitted them to its levels and r²SCAN's", "program": "The DFT code and BoltzTraP2 26.3.1", "known_error": "In our only tests with gaps over 1 eV in r²SCAN, on three oxides and TiCoSb, whose gaps reach 2.2 eV, it fell short of all 14 measured coefficients, typically by a third."}, "notes": ["BoltzTraP2 interpolated the bands from 80 k-points that symmetry leaves distinct, and misses further points near the edges by about 3 meV.", "Each mass is that of one parabolic band with as many electrons and the same conductivity or Seebeck coefficient.", "The values without an axis are for grains of all orientations side by side.", "While one sign of carrier conducts, the coefficient depends on how the relaxation time changes with energy, and not on its length. The second set of values has scattering in proportion to the density of states, which in doped crystals missed measurements by more, nearly always falling short, and sometimes had the wrong sign.", "Doping only moves the Fermi level in the static crystal's bands, which is crude at 10²¹ per cm³. Phonon drag and polarons are left out, and whether the crystal can be so doped or so heated isn't calculated.", "The remaining notes are on the crystal's structure and ground state.", "The gap in r²SCAN is typically 20 to 30% too narrow, by our tests."], "caution": "Some of these results are doubtful; see the notes after them.", "structure": {"cell": {"a": 10.007, "c": 11.429}, "sites": [["La", "18f", 0.0406, 0.2668, 0.2045], ["Sc", "3a", 0, 0, 0], ["Sc", "3b", 0, 0, 0.5], ["O", "18f", 0.0272, 0.1815, 0.8865], ["O", "18f", 0.0308, 0.2025, 0.4056]], "relaxed_in": "r²SCAN", "starting_structure": "a calculated one from the Materials Project"}, "values": {"net_doping_per_cm3": [1e+18, 1e+19, 1e+20, 1e+21], "seebeck_coefficient_microvolt_per_K": {"300 K": [-439, -249, -129, -113], "600 K": [-656, -460, -284, -158], "900 K": [-754, -557, -364, -191]}, "seebeck_coefficient_with_scattering_by_density_of_states_microvolt_per_K": {"300 K": [-375, -187, -28, 88], "600 K": [-521, -324, -138, 8], "900 K": [-610, -412, -218, -51]}, "seebeck_coefficient_by_axis_microvolt_per_K": {"a": {"300 K": [-435, -246, -128, -119], "600 K": [-658, -462, -287, -162], "900 K": [-758, -560, -367, -194]}, "c": {"300 K": [-445, -256, -130, -103], "600 K": [-652, -456, -279, -151], "900 K": [-749, -551, -358, -186]}}, "conductivity_over_relaxation_time_1e18_per_ohm_m_s": {"300 K": [0.044, 0.43, 3.0, 13], "600 K": [0.019, 0.18, 1.6, 11], "900 K": [0.012, 0.12, 1.2, 9.6]}, "conductivity_over_relaxation_time_by_axis_1e18_per_ohm_m_s": {"a": {"300 K": [0.042, 0.41, 2.8, 12], "600 K": [0.018, 0.18, 1.6, 11], "900 K": [0.012, 0.12, 1.1, 9.4]}, "c": {"300 K": [0.047, 0.46, 3.4, 14], "600 K": [0.021, 0.2, 1.8, 12], "900 K": [0.013, 0.13, 1.2, 10]}}, "fermi_level_above_the_conduction_band_bottom_eV": {"300 K": [-0.06, 0.0, 0.09, 0.18], "600 K": [-0.24, -0.12, 0.01, 0.15], "900 K": [-0.45, -0.27, -0.09, 0.1]}, "conductivity_mass_in_electron_masses": {"300 K": [0.64, 0.66, 0.94, 2.2], "600 K": [1.5, 1.5, 1.7, 2.6], "900 K": [2.3, 2.3, 2.4, 2.9]}, "seebeck_mass_in_electron_masses": {"300 K": [0.65, 0.68, 1.1, 4.2], "600 K": [1.8, 1.8, 2.1, 3.3], "900 K": [2.5, 2.5, 2.6, 3.0]}, "highest_power_factor_over_relaxation_time_1e10_W_per_m_K2_s": {"300 K": 16, "600 K": 27, "900 K": 35}, "doping_at_that_power_factor_per_cm3": {"300 K": 1e+21, "600 K": 1e+21, "900 K": 1e+21}, "seebeck_coefficient_at_that_power_factor_microvolt_per_K": {"300 K": -113, "600 K": -158, "900 K": -191}, "gap_of_these_bands_eV": 5.62}, "ground_state": {"method": "r²SCAN", "program": "dft", "energy_above_hull_meV_per_atom": 44, "magnetic_order": "none"}, "notes_on_the_results": {"notes": ["The bands are r²SCAN's, corrected by a fit to HSE06's own levels at 48 k-points. Near the edges the fit misses a point that is left out of it by about 7 meV, on average.", "The bands have a gap of 5.62 eV, against a gap of 4.51 eV in r²SCAN with spin–orbit coupling. HSE06 places f bands only roughly, so these results would be unreliable if the narrow f bands of La lay near a band edge, which this calculation doesn't tell.", "Within 0.3 eV of their bottom, the conduction bands have minima at Γ (one valley), at the zone-boundary point k = (0.5, 0, 0.5) (3 valleys, 0.16 eV higher) and at Γ (one valley, shared by 2 bands, 0.19 eV higher). Here k is in the reciprocal axes of the conventional cell. Valleys with a barrier of under 15 meV between them count as one.", "The highest power factor is sought among the dopings of 10¹⁷ to 10²¹ per cm³ that give the coefficient the carriers' own sign, and leave the Fermi level within 0.5 eV of the gap. At 300, 600 and 900 K it is still rising at one of those limits.", "The remaining notes are on the crystal's structure and ground state.", "Learned potentials relaxed some other structures of this formula and put them higher, and DFT didn't calculate them, so one may still be lower."]}, "run_times": {"this_property": ["r²SCAN+SOC single point with band energies, 6 runs (20 atoms, 32 k-points): from 13 s (bands at 3 k-points) to 55 s (bands at 58 k-points) on 16 vCPUs (AMD EPYC), summing to 2.6 min.", "Gaussian-process model of a hybrid's correction to the bands, 4 runs: 1 to 3 s each on 4 vCPUs (AMD EPYC), summing to 8 s.", "HSE06+SOC single point with band energies, 7 runs (20 atoms, 3×3×3 k-mesh, bands at 6 k-points, light settings): 1.8 to 2.2 min each on 32 vCPUs (AMD EPYC), summing to 14 min.", "BoltzTraP2, band interpolation and Boltzmann transport (20 atoms, 26 bands, 80 irreducible k-points): 8 s on 4 vCPUs (AMD EPYC).", "BoltzTraP2, band interpolation and search for valleys (20 atoms, 26 bands, 80 irreducible k-points): 3 s on 4 vCPUs (AMD EPYC).", "Together these used 8.2 vCPU-hours."]}}